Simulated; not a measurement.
{"formula": "Cu2PtO5", "space_group": "C2/c", "property": "plasma frequency and Fermi velocity", "method": {"name": "r²SCAN+U (U = 3 eV on Cu)", "program": "The DFT code and BoltzTraP2 26.3.1", "known_error": "In our tests on 28 metals, its plasma frequencies missed the measured ones by 13% in the median and were mostly too high, most of all in the magnets Fe and FeSn, at 1.7 and 2.6 times the measured."}, "notes": ["BoltzTraP2 interpolated the bands from 936 irreducible k-points. The sums over the Fermi surface are at 300 K, without spin–orbit coupling, averaged over magnetic domains. The plasma frequency is Drude's, unscreened. All electrons are taken to have one mean free path λ, which isn't calculated. Correlations that make electrons heavier are left out.", "These figures depend on the U, and this method can leave a real Mott insulator metallic.", "These are the figures of the magnetic order that is given, and can change much with that order.", "The remaining notes are on the crystal's structure and ground state.", "r²SCAN+U can choose the wrong magnetic order, or give one to a crystal that really has none."], "caution": "Some of these results are doubtful; see the notes after them.", "values": {"plasma_frequency_eV": 0.38, "rms_fermi_velocity_1e5_m_per_s": 0.81, "resistivity_times_mean_free_path_1e-16_ohm_m2": 290, "lowest_plasma_frequency_eV": 0.27, "highest_plasma_frequency_eV": 0.49, "resistivity_times_mean_free_path_along_best_axis_1e-16_ohm_m2": 187, "resistivity_times_mean_free_path_along_worst_axis_1e-16_ohm_m2": 543}, "structure": {"cell": {"a": 9.696, "b": 5.295, "c": 7.008, "beta": 111.4}, "sites": [["Cu", "8f", 0.1265, 0.479, 0.2142], ["Pt", "4a", 0, 0, 0], ["O", "4e", 0, 0.8194, 0.25], ["O", "8f", 0.0783, 0.3363, 0.4492], ["O", "8f", 0.1914, 0.1444, 0.146]], "relaxed_in": "r²SCAN+U (U = 3 eV on Cu)", "starting_structure": "a calculated one from the Alexandria database"}, "ground_state": {"method": "r²SCAN+U", "program": "dft", "energy_above_hull_meV_per_atom": 111, "magnetic_order": "antiferromagnetic"}, "notes_on_the_results": {"notes": ["The plasma frequency is 0.49 eV at 3° from a, 0.36 along b and 0.27 at 3° from the normal to the ab plane, with a root mean square of 0.38. On their own k-mesh, these sums have 0.091 states per eV and atom at the Fermi level.", "The resistivity times λ is 187 × 10⁻¹⁶ Ω m² at 3° from a, 317 along b and 543 at 3° from the normal to the ab plane, with a harmonic mean of 290.", "In this method it has few carriers, whose number rests on a slight overlap of the bands, so these figures are only rough.", "The remaining notes are on the crystal's structure and ground state.", "In its magnetic order, a distortion strains the crystal by up to 2.1% and shifts atoms by up to 0.07 Å, which is averaged out in the structure that is given.", "The crystal comes out as a metal with its U, which suits insulators: a U favours moments, and an order of charges or orbitals that would open a gap can be missed."]}, "run_times": {"this_property": ["r²SCAN+U single point with band energies, 10 runs (32 atoms, 270 k-points, spin-polarised): from 2.0 min (bands at 169 k-points) to 3.2 min (bands at 312 k-points) on 16 vCPUs (AMD EPYC), summing to 25 min.", "BoltzTraP2, band interpolation and Boltzmann transport, 3 runs (32 atoms, 14 bands): from 3 s (127 irreducible k-points) to 6 s (936 irreducible k-points) on 4 vCPUs (AMD EPYC), summing to 13 s.", "Together these used 6.6 vCPU-hours."]}}